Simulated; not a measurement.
{"molecule": "ScCp2H", "what": "How bis(cyclopentadienyl)hydridoscandium ionises, takes up an electron and breaks into ions, in the gas", "formula": "C10H11Sc", "ligands": {"Cp": "cyclopentadienyl"}, "about": "Each species is calculated as one molecule in vacuum, in its lowest form found. Molecules are chosen to fill series, and some have never been made.", "series": ["The ions of MCp2H, in the gas", "The ions of ScHX2, in the gas", "The ions of ScCp2X, in the gas", "The ions of ScCp₃₋ₙHₙ, in the gas", "Ions by the loss of Cp from MCp2H, in the gas", "Ions by the loss of X from ScHX2, in the gas", "Ions by the loss of Cp from ScCp2X, in the gas", "Ions by the loss of H from MCp2H, in the gas", "Ions by the loss of H from ScHX2, in the gas", "Ions by the loss of X from ScCp2X, in the gas"], "method": {"program": "PySCF 2.15.1, with density fitting. Our own code converges most of its orbitals, by direct minimisation, moves the atoms, and does some of its sums in a faster order.", "structures": "Relaxed in ωB97X-D3(BJ) and def2-TZVP (def2-SVP on C and H past 12 atoms), with core potentials beyond Kr, and with diffuse s and p functions for an anion. Differences of its forces gave the harmonic vibrations. Hirshfeld's charges and spins rest on spherical, spin-restricted Hartree–Fock atoms in their ground configurations, with fractional fillings.", "search": "A neutral's shapes, conformers and spins were searched with the learned potential OrbMol-v2, and then with DFT. Each ion was relaxed in its likely spins, first in def2-SVP, from the neutral's structure, from forms that the potential proposed and, with up to 8 atoms, from stretched and bent ones. It's the lowest form that any start reached, even if its bonds changed. Other isomers weren't searched for, and may lie lower.", "energies": "Differences of single points on those structures, with all electrons and scalar relativity (X2C), in x2c-TZVPPall with diffuse s, p and d functions (on H, x2c-TZVPall with a diffuse s). Each electronic state is the lowest found in ωB97X-D3(BJ), and the other methods start from it. Open shells are unrestricted, and so is a singlet where that was found to lower it. The main method is ωB97M-V, whose VV10 term is added after convergence, and B2GP-PLYP is a double hybrid. Each species has the spin that is lowest in ωB97M-V, unless all three other functionals put another lower. PBE0, and r²SCAN more so, tend to spread a hole or an extra electron too widely, which makes such ions too stable. An anion counts only if it holds its electron, in ωB97M-V and at its own structure, since the energy of one that doesn't depends on the basis.", "shared_terms": "Every method's value includes the same spin–orbit shift, from two-component X2C with Boettger's screening, in a split-valence basis, with 30% exact and 70% non-collinear Slater exchange, whose spin part is scaled where a transition metal's spin would otherwise change. In tests that scaling itself lowered a state by up to 0.14 eV (2% of an ionisation energy), and which states had it isn't recorded. The shift can also miss much of a degenerate level's lowering, which matters most in small radicals of heavy metals. Adiabatic values and thresholds are for 0 K, with the same unscaled zero-point energies. Vertical ones have none. An affinity is positive where the anion lies below the neutral.", "neutrals_whose_search_was_refined_in_PBE0-D3(BJ)_in_dft": ["ScCp2H", "Cp", "ScCp2"]}, "checks_against_measurements": ["On 24 measured vertical ionisation energies of transition metals' compounds (d⁰ and d¹⁰ halides and oxides, metallocenes and two carbonyls), ωB97M-V is off by a mean of 0.22 eV (2.3%), which passes the limit of 5% that was set beforehand, as do its trends. It had no case like this one, so this counts as unchecked.", "On 23 measured adiabatic ionisation energies of transition metals' compounds (small oxides, carbonyls, Cp compounds and three monofluorides), ωB97M-V is off by a mean of 0.22 eV (2.9%), which passes the limit of 5% that was set beforehand, as do its trends. It had no case like this one, so this counts as unchecked.", "On 36 measured adiabatic electron affinities of transition metals' compounds (mostly oxides and carbonyls, with only two halides), ωB97M-V is off by a mean of 0.20 eV (9.8%), which passes the limit of 12% that was set beforehand, as do its trends. It had no case like this one, so this counts as unchecked.", "On 14 measured vertical detachment energies (two thirds of them of metal halides' closed-shell anions), ωB97M-V is off by a mean of 0.13 eV (2.7%), but that is too few to judge. It gave no value for 1 more. Its mean signed error is -2.0%, and its largest is 0.22 eV. Its differences between related molecules are 17% off, and 5 of the 5 that are clearly not zero have the right sign. The other methods' mean errors are PBE0-D3(BJ) 11.1% on 14, r²SCAN-D4 15.0% on 14, B2GP-PLYP-D3(BJ) 5.4% on 14, CCSD(T) 1.2% on 14.", "On 16 measured thresholds of dissociative ionisation (of halomethanes, three hydrides and three carbonyls), ωB97M-V is off by a mean of 0.25 eV (2.1%), which passes the limit of 3% that was set beforehand, as do its trends. It had no case like this one, so this counts as unchecked.", "Vertical affinities and the other thresholds have no check of their own."], "check_of_the_search": "120 of these molecules, of up to 25 atoms, were drawn at random and calculated again from other starts, with twice the search. Of 63 main-group ones, 59 kept their ionisation energies and adiabatic affinity within 0.05 eV (about 0.5% of an ionisation energy), and in 1 a value changed by over 0.2 eV or only one search found the ion. Of 57 with a transition metal, 54 kept their ionisation energies and adiabatic affinity within 0.05 eV (about 0.5% of an ionisation energy), and in none a value changed by over 0.2 eV or only one search found the ion.", "check_in_a_second_code": "Psi4 1.11 repeated ωB97M-V's single points for 56 small molecules drawn at random, from its own first guess and with no search for the electronic state. Of 99 adiabatic ionisation energies and affinities, 88 agree within 0.02 eV (about 0.2% of an ionisation energy, or 1% of an affinity), and 9 differ by over 0.1 eV. In 8 of those Psi4's total energies are the higher, as they would be if it stopped in a higher state. The median difference is 0.3 meV. ", "doubts": ["Some of these results are doubtful; see the notes after them."], "ionisation": {"vertical_ionisation_energy": {"eV": {"ωB97M-V": 8.59, "PBE0-D3(BJ)": 8.32, "r²SCAN-D4": 8.24, "B2GP-PLYP-D3(BJ)": 8.38}, "agreement": "They agree on its sign, and span 0.35 eV (4% of ωB97M-V's).", "of_which_eV": {"spin–orbit": 0.0}}, "adiabatic_ionisation_energy": {"the_ion_is": "rearranged", "eV": {"ωB97M-V": 7.0, "PBE0-D3(BJ)": 6.76, "r²SCAN-D4": 6.76, "B2GP-PLYP-D3(BJ)": 7.02}, "agreement": "They agree on its sign, and span 0.26 eV (4% of ωB97M-V's).", "of_which_eV": {"zero-point": 0.11, "spin–orbit": 0.0}}, "the_ion's_relaxation_from_the_neutral's_structure_in_ωB97M-V_eV": -1.7, "the_orbital_that_is_emptied_in_ωB97M-V": {"percent_on": {"H 1s": 55, "Sc 3d": 24, "C 2p": 9, "Sc 4s": 8, "beyond the free atoms' filled and partly filled shells": 4}, "rms_radius_Å": 1.6, "without_that_electron_it_is_a": "doublet"}, "notes": ["ScCp2H⁺ has 1 new C–H contact at a bonding distance (1.14 Å).", "A spectrum is unlikely to show the adiabatic value, since that form is so unlike the neutral, and a barrier may lie between them."]}, "attachment": {"adiabatic_electron_affinity": {"eV": {"ωB97M-V": 0.3, "PBE0-D3(BJ)": 0.31, "r²SCAN-D4": 0.42, "B2GP-PLYP-D3(BJ)": 0.18}, "agreement": "They agree on its sign, and span 0.24 eV (80% of ωB97M-V's).", "of_which_eV": {"zero-point": 0.11, "spin–orbit": 0.0}}, "anion's_vertical_detachment_energy": {"eV": {"ωB97M-V": 0.34, "PBE0-D3(BJ)": 0.36, "r²SCAN-D4": 0.44, "B2GP-PLYP-D3(BJ)": 0.22}, "agreement": "They agree on its sign, and span 0.22 eV (65% of ωB97M-V's).", "of_which_eV": {"spin–orbit": 0.0}}, "the_extra_electron's_orbital_in_the_relaxed_anion_in_ωB97M-V": {"percent_on": {"Sc 3d": 62, "C 2p": 12, "Sc 4s": 12, "beyond the free atoms' filled and partly filled shells": 13}, "rms_radius_Å": 1.8, "without_that_electron_it_is_a": "singlet"}, "notes": ["At the neutral's structure, ScCp2H⁻ isn't bound in these calculations, so no vertical affinity is given."]}, "breaking": {"a_threshold_is": "The least energy that an electron has to bring, for two parts at rest in their lowest forms. An ion can appear later than that, since no barrier or rate of breaking is calculated, and attachment happens only at the molecule's resonances, which aren't calculated either. A negative threshold means that the step gives out energy. To break a bond into neutrals or an ion pair, an electron usually has to excite the molecule first, which can take several eV more than the energy given. Only the breaks that are listed were calculated, and another, such as one within a ligand or the loss of H2 or HX, may need less.", "breaks": [{"parts": [{"species": "ScCpH", "name": "(cyclopentadienyl)hydridoscandium", "spins": {"ScCpH": "doublet", "ScCpH⁺": "singlet", "ScCpH⁻": "singlet"}, "in_ωB97M-V_eV": {"adiabatic ionisation energy": 5.91, "adiabatic electron affinity": 0.25}}, {"species": "Cp", "name": "cyclopentadienyl radical", "spins": {"Cp": "doublet", "Cp⁺": "triplet", "Cp⁻": "singlet"}, "in_ωB97M-V_eV": {"adiabatic ionisation energy": 8.32, "adiabatic electron affinity": 1.78}}], "thresholds": [{"bond dissociation energy at 0 K": "ScCp2H → ScCpH + Cp", "eV": {"ωB97M-V": 4.35, "PBE0-D3(BJ)": 4.34, "r²SCAN-D4": 4.38, "B2GP-PLYP-D3(BJ)": 4.68}, "agreement": "They agree on its sign, and span 0.34 eV (8% of ωB97M-V's).", "of_which_eV": {"zero-point": -0.26, "spin–orbit": 0.0}}, {"dissociative ionisation": "e⁻ + ScCp2H → ScCpH⁺ + Cp + 2 e⁻", "eV": {"ωB97M-V": 10.26, "PBE0-D3(BJ)": 10.18, "r²SCAN-D4": 10.14, "B2GP-PLYP-D3(BJ)": 10.49}, "agreement": "They agree on its sign, and span 0.35 eV (3% of ωB97M-V's).", "of_which_eV": {"zero-point": -0.17, "spin–orbit": 0.0}, "dissociation_energy_of_ScCp2H⁺_into_these_in_ωB97M-V_eV": 3.26}, {"dissociative ionisation": "e⁻ + ScCp2H → ScCpH + Cp⁺ + 2 e⁻", "eV": {"ωB97M-V": 12.67, "PBE0-D3(BJ)": 12.58, "r²SCAN-D4": 12.58, "B2GP-PLYP-D3(BJ)": 12.87}, "agreement": "They agree on its sign, and span 0.29 eV (2% of ωB97M-V's).", "of_which_eV": {"zero-point": -0.18, "spin–orbit": 0.0}, "dissociation_energy_of_ScCp2H⁺_into_these_in_ωB97M-V_eV": 5.67}, {"dissociative attachment": "e⁻ + ScCp2H → ScCpH⁻ + Cp", "eV": {"ωB97M-V": 4.11, "PBE0-D3(BJ)": 3.92, "r²SCAN-D4": 3.82, "B2GP-PLYP-D3(BJ)": 4.33}, "agreement": "They agree on its sign, and span 0.51 eV (12% of ωB97M-V's).", "of_which_eV": {"zero-point": -0.26, "spin–orbit": 0.0}, "dissociation_energy_of_ScCp2H⁻_into_these_in_ωB97M-V_eV": 4.41}, {"dissociative attachment": "e⁻ + ScCp2H → ScCpH + Cp⁻", "eV": {"ωB97M-V": 2.57, "PBE0-D3(BJ)": 2.61, "r²SCAN-D4": 2.69, "B2GP-PLYP-D3(BJ)": 2.85}, "agreement": "They agree on its sign, and span 0.28 eV (11% of ωB97M-V's).", "of_which_eV": {"zero-point": -0.26, "spin–orbit": 0.0}, "dissociation_energy_of_ScCp2H⁻_into_these_in_ωB97M-V_eV": 2.87}, {"ion pair": "e⁻ + ScCp2H → ScCpH⁺ + Cp⁻ + e⁻", "eV": {"ωB97M-V": 8.48, "PBE0-D3(BJ)": 8.45, "r²SCAN-D4": 8.46, "B2GP-PLYP-D3(BJ)": 8.65}, "agreement": "They agree on its sign, and span 0.20 eV (2% of ωB97M-V's).", "of_which_eV": {"zero-point": -0.17, "spin–orbit": 0.0}}]}, {"parts": [{"species": "ScCp2", "name": "bis(cyclopentadienyl)scandium", "spins": {"ScCp2": "doublet", "ScCp2⁺": "singlet", "ScCp2⁻": "triplet"}, "in_ωB97M-V_eV": {"adiabatic ionisation energy": 5.19, "adiabatic electron affinity": -0.15}}, {"species": "H", "name": "hydrogen atom", "spins": {"H": "doublet", "H⁺": "singlet", "H⁻": "singlet"}, "in_ωB97M-V_eV": {"adiabatic ionisation energy": 13.45, "adiabatic electron affinity": 0.76}}], "thresholds": [{"bond dissociation energy at 0 K": "ScCp2H → ScCp2 + H", "eV": {"ωB97M-V": 2.85, "PBE0-D3(BJ)": 2.72, "r²SCAN-D4": 2.81, "B2GP-PLYP-D3(BJ)": 2.92}, "agreement": "They agree on its sign, and span 0.20 eV (7% of ωB97M-V's).", "of_which_eV": {"zero-point": -0.22, "spin–orbit": 0.0}}, {"dissociative ionisation": "e⁻ + ScCp2H → ScCp2⁺ + H + 2 e⁻", "eV": {"ωB97M-V": 8.05, "PBE0-D3(BJ)": 7.88, "r²SCAN-D4": 7.98, "B2GP-PLYP-D3(BJ)": 7.96}, "agreement": "They agree on its sign, and span 0.17 eV (2% of ωB97M-V's).", "of_which_eV": {"zero-point": -0.14, "spin–orbit": 0.0}, "dissociation_energy_of_ScCp2H⁺_into_these_in_ωB97M-V_eV": 1.04}, {"dissociative ionisation": "e⁻ + ScCp2H → ScCp2 + H⁺ + 2 e⁻", "eV": {"ωB97M-V": 16.31, "PBE0-D3(BJ)": 16.36, "r²SCAN-D4": 16.42, "B2GP-PLYP-D3(BJ)": 16.5}, "agreement": "They agree on its sign, and span 0.19 eV (1% of ωB97M-V's).", "of_which_eV": {"zero-point": -0.22, "spin–orbit": 0.0}, "dissociation_energy_of_ScCp2H⁺_into_these_in_ωB97M-V_eV": 9.31}, {"dissociative attachment": "e⁻ + ScCp2H → ScCp2⁻ + H", "eV": {"ωB97M-V": 3.01, "PBE0-D3(BJ)": 2.64, "r²SCAN-D4": 2.59, "B2GP-PLYP-D3(BJ)": 2.98}, "agreement": "They agree on its sign, and span 0.42 eV (14% of ωB97M-V's).", "of_which_eV": {"zero-point": -0.23, "spin–orbit": 0.0}, "dissociation_energy_of_ScCp2H⁻_into_these_in_ωB97M-V_eV": 3.31}, {"dissociative attachment": "e⁻ + ScCp2H → ScCp2 + H⁻", "eV": {"ωB97M-V": 2.09, "PBE0-D3(BJ)": 2.13, "r²SCAN-D4": 2.13, "B2GP-PLYP-D3(BJ)": 2.41}, "agreement": "They agree on its sign, and span 0.32 eV (15% of ωB97M-V's).", "of_which_eV": {"zero-point": -0.22, "spin–orbit": 0.0}, "dissociation_energy_of_ScCp2H⁻_into_these_in_ωB97M-V_eV": 2.39}, {"ion pair": "e⁻ + ScCp2H → ScCp2⁺ + H⁻ + e⁻", "eV": {"ωB97M-V": 7.28, "PBE0-D3(BJ)": 7.3, "r²SCAN-D4": 7.31, "B2GP-PLYP-D3(BJ)": 7.45}, "agreement": "They agree on its sign, and span 0.17 eV (2% of ωB97M-V's).", "of_which_eV": {"zero-point": -0.14, "spin–orbit": 0.0}}]}], "notes": ["In ωB97M-V the lowest dissociative ionisation here is e⁻ + ScCp2H → ScCp2⁺ + H + 2 e⁻, at 8.05 eV. It's the lowest in the other methods too.", "In ωB97M-V the lowest dissociative attachment here is e⁻ + ScCp2H → ScCp2 + H⁻, at 2.09 eV. It's the lowest in the other methods too."]}, "structures": [{"species": "ScCp2H", "spin": "singlet", "in_ωB97X-D3(BJ)": {"parts": [{"part": "Sc", "count": 1, "Hirshfeld_charge_e": 0.4}, {"part": "Cp", "count": 2, "distances_Å": {"Sc–C": [2.44, 2.445, 2.448, 2.448, 2.449]}, "Hirshfeld_charge_e": -0.08}, {"part": "H", "count": 1, "distances_Å": {"Sc–H": 1.825}, "Hirshfeld_charge_e": -0.24}], "angles_degrees": {"Cp–Sc–Cp": [141], "Cp–Sc–H": [110]}, "zero_point_energy_eV": 4.776, "atoms_Å": "Sc 0.000 0.000 0.000; C -1.636 1.709 0.631; C -2.089 0.484 1.180; C -2.415 -0.388 0.110; C -2.161 0.297 -1.104; C -1.676 1.591 -0.782; H -1.298 2.576 1.196; H -2.159 0.252 2.244; H -2.793 -1.407 0.203; H -2.307 -0.104 -2.108; H -1.385 2.363 -1.497; C 1.030 -2.211 0.043; C 0.207 -2.167 -1.111; C 0.749 -1.203 -1.997; C 1.907 -0.653 -1.389; C 2.085 -1.278 -0.130; H 0.880 -2.853 0.913; H -0.688 -2.765 -1.287; H 0.345 -0.931 -2.973; H 2.545 0.127 -1.807; H 2.878 -1.063 0.584; H 1.019 0.973 1.160"}}, {"species": "ScCp2H⁺", "spin": "doublet", "⟨S²⟩_in_ωB97M-V": 0.75, "starts_relaxed": {"by the learned potential": 18, "by DFT": 2}, "in_ωB97X-D3(BJ)": {"parts": [{"part": "Sc", "count": 1, "Hirshfeld_charge_e": 0.55, "Hirshfeld_spin": 0.43}, {"part": "Cp", "count": 1, "distances_Å": {"Sc–C": [2.379, 2.386, 2.387, 2.399, 2.4]}, "Hirshfeld_charge_e": 0.09, "Hirshfeld_spin": 0.04}, {"part": "Cp", "count": 1, "distances_Å": {"Sc–C": [2.331, 2.356, 2.388, 2.455, 2.47]}, "Hirshfeld_charge_e": 0.27, "Hirshfeld_spin": 0.5}, {"part": "H", "count": 1, "distances_Å": {"Sc–H": 2.299}, "Hirshfeld_charge_e": 0.08, "Hirshfeld_spin": 0.03}], "angles_degrees": {"Cp–Sc–Cp": [149], "Cp–Sc–H": [60, 126]}, "zero_point_energy_eV": 4.883, "atoms_Å": "Sc 0.000 0.000 0.000; C 1.522 1.444 -1.136; C 1.641 1.703 0.257; C 0.404 2.244 0.705; C -0.475 2.317 -0.408; C 0.214 1.821 -1.546; H 2.305 1.047 -1.782; H 2.533 1.551 0.866; H 0.177 2.569 1.723; H -1.496 2.706 -0.395; H -0.182 1.766 -2.562; C 0.551 -2.105 1.168; C 1.535 -1.911 0.143; C 0.903 -1.849 -1.097; C -0.574 -2.129 -0.915; C -0.718 -2.163 0.595; H 0.768 -2.178 2.236; H 2.608 -1.812 0.317; H 1.393 -1.768 -2.067; H -0.924 -3.050 -1.417; H -1.651 -2.382 1.117; H -1.226 -1.342 -1.409"}}, {"species": "ScCp2H⁻", "spin": "doublet", "⟨S²⟩_in_ωB97M-V": 0.75, "starts_relaxed": {"by the learned potential": 26, "by DFT": 2}, "in_ωB97X-D3(BJ)": {"parts": [{"part": "Sc", "count": 1, "Hirshfeld_charge_e": 0.16, "Hirshfeld_spin": 0.72}, {"part": "Cp", "count": 1, "distances_Å": {"Sc–C": [2.487, 2.506, 2.508, 2.54, 2.541]}, "Hirshfeld_charge_e": -0.43, "Hirshfeld_spin": 0.14}, {"part": "Cp", "count": 1, "distances_Å": {"Sc–C": [2.488, 2.49, 2.523, 2.527, 2.548]}, "Hirshfeld_charge_e": -0.44, "Hirshfeld_spin": 0.14}, {"part": "H", "count": 1, "distances_Å": {"Sc–H": 1.96}, "Hirshfeld_charge_e": -0.28, "Hirshfeld_spin": 0.0}], "angles_degrees": {"Cp–Sc–Cp": [137], "Cp–Sc–H": [111, 112]}, "zero_point_energy_eV": 4.665, "atoms_Å": "Sc 0.000 0.000 0.000; C 1.907 0.177 1.617; C 2.514 0.127 0.339; C 2.256 -1.149 -0.221; C 1.488 -1.888 0.714; C 1.264 -1.069 1.856; H 1.886 1.046 2.275; H 3.045 0.946 -0.149; H 2.571 -1.492 -1.209; H 1.116 -2.904 0.576; H 0.730 -1.358 2.762; C -1.008 -1.813 -1.374; C -1.944 -1.574 -0.333; C -2.478 -0.275 -0.525; C -1.874 0.288 -1.671; C -0.956 -0.657 -2.204; H -0.421 -2.722 -1.511; H -2.204 -2.264 0.472; H -3.185 0.231 0.135; H -2.037 1.302 -2.039; H -0.351 -0.534 -3.103; H -0.283 1.895 0.414"}}], "notes_on_the_results": {"doubts": ["The triplet of ScCpH⁻ lies too close to its singlet to be sure of its spin.", "In ωB97M-V, ScCpH⁻ is a mixture of spins (⟨S²⟩ is 0.63, against 0.00 for a pure singlet), and no energy is corrected for that.", "The singlet of ScCp2⁻ lies too close to its triplet to be sure of its spin."]}, "run_times": ["ωB97X-D3(BJ) relaxations of a neutral species, with its vibrations, and its single points in four functionals and with spin–orbit coupling, and its ions at that structure, its Hartree–Fock orbitals and its dipole in small fields, in PySCF, 2 runs (21 to 22 atoms): 973 to 1,344 s each on 16 vCPUs (AMD EPYC, Intel Xeon).", "search over the ions' shapes, conformers and spins, with the learned potential OrbMol-v2, 4 runs (10 to 22 atoms): 28 to 198 s each on 4 vCPUs (AMD EPYC).", "ωB97X-D3(BJ) relaxations of a cation, with its vibrations, and its single points in four functionals and with spin–orbit coupling, in PySCF, 2 runs (21 to 22 atoms): 1,073 to 2,159 s each on 16 vCPUs (AMD EPYC).", "ωB97X-D3(BJ) relaxations of an anion, with its vibrations, and its single points in four functionals and with spin–orbit coupling, in PySCF, 2 runs (21 to 22 atoms): 1,912 to 2,262 s each on 16 vCPUs (AMD EPYC, Intel Xeon).", "search over shapes, conformers and spins, with the learned potential OrbMol-v2 (12 atoms): 24 s on 4 vCPUs (AMD EPYC).", "ωB97X-D3(BJ) relaxations of a neutral species, with its vibrations, and its single points in four functionals and with spin–orbit coupling, and its ions at that structure, its Hartree–Fock orbitals and its dipole in small fields, in PySCF (12 atoms): 1,491 s on 8 vCPUs (Intel Xeon).", "ωB97X-D3(BJ) relaxations of a cation, with its vibrations, and its single points in four functionals and with spin–orbit coupling, in PySCF (12 atoms): 857 s on 8 vCPUs (AMD EPYC).", "ωB97X-D3(BJ) relaxations of an anion, with its vibrations, and its single points in four functionals and with spin–orbit coupling, in PySCF (12 atoms): 2,244 s on 8 vCPUs (AMD EPYC).", "ωB97X-D3(BJ) relaxations of a neutral species, with its vibrations, and its single points in four functionals and with spin–orbit coupling, and its ions at that structure, its Hartree–Fock orbitals and its dipole in small fields, in PySCF, 2 runs (1 to 10 atoms): 6 to 519 s each on 4 vCPUs (AMD EPYC).", "ωB97X-D3(BJ) relaxations of a cation, with its vibrations, and its single points in four functionals and with spin–orbit coupling, in PySCF, 2 runs (1 to 10 atoms): 4 to 537 s each on 4 vCPUs (AMD EPYC).", "ωB97X-D3(BJ) relaxations of an anion, with its vibrations, and its single points in four functionals and with spin–orbit coupling, in PySCF, 2 runs (1 to 10 atoms): 4 to 441 s each on 4 vCPUs (AMD EPYC)."]}